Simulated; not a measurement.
{"formula": "Y5Pt4", "space_group": "Pnma", "property": "Bader charges", "method": {"name": "r²SCAN, with Bader's analysis of the density", "program": "our DFT code", "known_error": "In our tests on over 100 crystals, our DFT code's and VASP's mean charges of an element differed by 0.01 e in the median, and by about 0.3 e at most, in perchlorates, where our DFT code's match a calculation with all the electrons."}, "notes": ["Sites are numbered by element in the order of the structure's list, and are given only where an element's atoms differ by 0.05 e or more.", "A Bader charge is not an oxidation state: in a salt it's usually smaller, and in an alloy it also counts how the atoms share the space.", "Our own script averages the atoms' charges, and gives any maximum of the density on a bond between two like atoms of a non-metal or metalloid to those atoms.", "Electrons between the atoms, as in an electride, count as an atom's unless the density has a maximum there.", "The values leave out spin–orbit coupling."], "values": {"mean_charges_e": {"Y": 1.69, "Pt": -2.12}, "charges_of_unlike_sites_e": {"Y1": 1.62, "Y2": 1.74, "Y3": 1.68, "Pt1": -2.01, "Pt2": -1.98, "Pt3": -2.24}, "mean_basin_volumes_Å3": {"Y": 15.7, "Pt": 32.3}}, "structure": {"cell": {"a": 7.506, "b": 14.614, "c": 7.574}, "sites": [["Y", "4c", 0.1794, 0.25, 0.0117], ["Y", "8d", 0.0044, 0.5934, 0.6811], ["Y", "8d", 0.1585, 0.6216, 0.1671], ["Pt", "4c", 0.0457, 0.25, 0.6132], ["Pt", "4c", 0.3105, 0.25, 0.3601], ["Pt", "8d", 0.1816, 0.0418, 0.9677]], "relaxed_in": "r²SCAN", "starting_structure": "a calculated one from the Materials Project"}, "ground_state": {"method": "r²SCAN", "program": "our DFT code", "energy_above_hull_meV_per_atom": 9, "magnetic_order": "none"}, "run_times": {"this_property": ["Our DFT code, r²SCAN single point with Bader charges (36 atoms, 120 k-points): 55 s on 16 vCPUs (AMD EPYC)."]}}